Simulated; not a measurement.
{"formula": "Na2MgNpSe4", "space_group": "P2/m", "property": "orbital make-up of the electronic states", "method": {"name": "r²SCAN, with Löwdin's projections of the states", "program": "our DFT code", "known_error": "In our tests on 61 crystals, our DFT code and VASP agreed within 0.05 eV on a centre and 1 point on a share nine times in ten, but another choice of orbitals often changes a share by 10 to 60% of itself, and typically moves a centre by 0.1 eV, or by 0.3 for an early metal's d and 0.7 for a metal's p."}, "notes": ["Our DFT code projects the states on free atoms' orbitals, made orthogonal by Löwdin's method, and our own script averages over energy, so counts and shares are approximate.", "A shell's centre is the mean energy of the middle 80% of its filled states, over all its element's atoms, and its marks are the means around their 10% and 90% points. Its count includes its share of the bonds, so a formally empty shell has one too.", "Energies are from the valence-band top, and states are counted down to −12 eV, or −17 for Np 6d and Se 4p. A shell may have gaps between its marks, so its centre is a mean and needn't be a level. Weight in a distant band can pull a mark far out, and the centre too.", "In reality the 5f states of Np are much changed by spin–orbit coupling and by correlation, which are left out, so their figures are only a rough guide.", "The shares of the highest filled and the lowest empty state are means over any states that are degenerate with them. Those within 0.3 eV can differ, since a flatter band nearby can outweigh that state.", "The rest of the states lies in shells that aren't named, such as most elements' outer s, or in no orbital, as between the atoms. Most metals' empty p shells aren't projected on, so their neighbours' counts and shares take in part of that weight.", "The d shell of Np is wide enough to take in part of the neighbours' states, so its weight in the filled states can be too high.", "These states are calculated without spin–orbit coupling, which would split Se 4p.", "The remaining notes are on the crystal's structure and ground state.", "A partly filled 5f shell has several states in r²SCAN, and a calculation can end in one that is up to 0.1 eV per atom above the lowest, with another gap and another ranking of the magnetic orders.", "The ground state's moments on neptunium are the spins alone, without the orbital moments that spin–orbit coupling brings. The real moments on neptunium, and their order, may be quite different, or they may vanish.", "r²SCAN puts the filled 5f levels of neptunium too high and the empty ones too low, so the real gap may be much wider than r²SCAN's.", "r²SCAN can choose the wrong magnetic order, or give one to a crystal that really has none."], "values": {"filled_shells": {"Np 6d": {"electrons_per_atom": 2.3, "centre_eV": null, "lower_mark_eV": null, "upper_mark_eV": -1.3}, "Np 5f": {"electrons_per_atom": 4.0, "centre_eV": -0.77, "lower_mark_eV": -1.8, "upper_mark_eV": -0.3}, "Se 4p": {"electrons_per_atom": 4.9, "centre_eV": -1.76, "lower_mark_eV": -3.2, "upper_mark_eV": -0.6}}, "shares_within_0.3_eV_of_the_valence_band_top_percent": {"Np 5f": 52, "Se 4p": 46, "Np 6d": 1, "the rest": 2}, "shares_within_0.3_eV_of_the_conduction_band_bottom_percent": {"Np 5f": 82, "Se 4p": 13, "Np 6d": 2, "the rest": 3}, "shares_of_the_highest_filled_state_percent": {"Se 4p": 55, "Np 5f": 44, "the rest": 1}, "shares_of_the_lowest_empty_state_percent": {"Np 5f": 88, "Se 4p": 8, "the rest": 4}}, "structure": {"cell": {"a": 6.945, "b": 4.109, "c": 7.29, "beta": 108.64}, "sites": [["Na", "1a", 0, 0, 0], ["Na", "1e", 0.5, 0.5, 0], ["Mg", "1f", 0, 0.5, 0.5], ["Np", "1g", 0.5, 0, 0.5], ["Se", "2m", 0.2374, 0, 0.7204], ["Se", "2n", 0.2531, 0.5, 0.2693]], "relaxed_in": "r²SCAN", "starting_structure": "a calculated one from the Alexandria database"}, "ground_state": {"method": "r²SCAN", "program": "our DFT code", "energy_above_hull_meV_per_atom": 15, "magnetic_order": "antiferromagnetic"}, "notes_on_the_results": {"notes": ["Part of Np 6d lies far down, among the s bands, which pull its lower mark down to −11.9 eV, and can pull its centre too, which comes out at −3.73 eV, so neither is given as a value."]}, "run_times": {"this_property": ["Our DFT code, r²SCAN single point with density of states (16 atoms, 72 k-points, 560-point k-mesh for the density of states, spin-polarised): 4.9 min on 16 vCPUs (Intel Xeon)."]}}